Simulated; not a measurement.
{"formula": "MoTeO6", "space_group": "R-3", "property": "point defect", "of": {"defect": "Nb on Mo's site"}, "method": {"name": "HSE06 supercell at one k-point, with the atoms held where r²SCAN left them after a search in PBEsol, and corrected for its size", "program": "VASP 6.6.1, with our DFT code for the band gap and the permittivities, and pydefect 0.10.1 for the correction"}, "notes": ["Charges from +3 to −1 were calculated, in a supercell of 64 atoms whose images lie 10.1 Å apart. There, at one mean-value k-point, away from Γ, VASP relaxed 18 defect structures with PBEsol, and then, with r²SCAN, the best at each charge that the defect held. A relaxation stops, often at its first step in the second functional, once it is predicted to gain under 4 meV more in the first or 8 meV in the second, and that gain is counted. One that runs out of steps may have up to 50 meV left. The size correction (after Kumagai and Oba) uses a static permittivity of 50 to 61 by axis.", "VASP then ran HSE06 on six of the defect's structures and on the perfect cell, with the atoms held. Those are the states that were stable in r²SCAN or might become so, with any other spin that lay lowest in PBEsol but that neither of the two could hold, and the hybrid hasn't tested any other charge. The valence-band top is the perfect cell's highest level, moved by r²SCAN's step from its k-point to the true top, and the gap of 2.9 eV is HSE06's by our DFT code. These values leave out spin–orbit coupling, which hardly changes the ground state's gap.", "Where Nb has a partly filled d or f shell, its levels are less sure, since its structures and spins come from semilocal functionals, and a hybrid too can misplace such a shell.", "This Nb has no valence electron left to give once the defect's charge is −1, so at +3 the further holes are on the host's atoms. Only the nearest neighbours are listed, so longer bonds may be left out.", "In such a compound of Mo, HSE06's gap may be too wide as well as too narrow, and the levels' depths err with it.", "The remaining notes are on the crystal's structure and ground state.", "The gap in r²SCAN is typically 20 to 30% too narrow, by our tests."], "caution": "Some of these results are doubtful; see the notes after them.", "structure": {"cell": {"a": 5.05, "c": 13.12}, "sites": [["Mo", "3a", 0, 0, 0], ["Te", "3b", 0, 0, 0.5], ["O", "18f", -0.0002, 0.3927, 0.2506]], "relaxed_in": "r²SCAN", "starting_structure": "a calculated one from the Alexandria database"}, "values": {"host_band_gap_eV": 2.87, "stable_charges": [3, -1], "transition_levels": [{"charges": "+3/-1", "above_valence_band_eV": 1.07, "below_conduction_band_eV": 1.8}]}, "ground_state": {"method": "r²SCAN", "program": "our DFT code", "energy_above_hull_meV_per_atom": 56, "magnetic_order": "none"}, "notes_on_the_results": {"notes": ["As the Fermi level rises through the gap, the defect's charge goes from +3 to −1. (+3/−1) lies 1.07 eV above the valence-band top and 1.80 eV below the conduction-band bottom. It takes more than one electron at once (negative U), and there the charge +2 lies 0.27 eV higher, +1 lies 0.66 eV higher and 0 lies 0.32 eV higher.", "Counting from the valence-band top, the study from r²SCAN's energies, in the same gap, has (+3/−1) at 1.00 eV.", "At a charge of −1, it has 6 O at 1.97 Å, where Mo had 6 O at 1.90 Å. At a charge of +3, it has 5 O at 1.83 to 2.22 Å, where Mo had 6 O at 1.90 Å (of which 1 O is now 2.50 Å away), and lies 0.3 Å off the site, and one O atom has moved 1.6 Å off its site, and two O have formed a bond of 1.48 Å.", "At a charge of +3, HSE06 leaves a force of 1.7 eV/Å, net of any in the perfect cell, on an atom, so that state might gain up to some tenths of an eV by relaxing."], "on_the_method": {"known_error": "Only two deep acceptors' levels were checked, which were 0.06 and 0.13 eV deeper than measured."}}, "run_times": {"this_property": ["Our DFT code, r²SCAN single point (8 atoms, 98 k-points): 6 s on 4 vCPUs (Intel Xeon).", "Our DFT code, HSE06 single point with band energies (8 atoms, 98 k-points, bands at 3 k-points): 28 s on 16 vCPUs (Intel Xeon).", "Our DFT code, r²SCAN single point with band energies (8 atoms, 6×6×6 k-mesh, bands at 4 k-points): 7 s on 4 vCPUs (Intel Xeon).", "Our DFT code, r²SCAN DFPT Γ-point phonons, permittivity and Born charges with their ground state (8 atoms, 162 k-points, further k-points of its own for the field's response): 69 s on 16 vCPUs (Intel Xeon).", "pydefect, finite-size charge corrections, 29 runs: 2 to 4 s each on 4 vCPUs, summing to 66 s.", "Its runs, timed or not, include those on the perfect crystal, and the semilocal search for the defect's structures."]}}